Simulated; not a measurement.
{"formula": "Ba2CaO2Cl2", "space_group": "I4/mmm", "property": "Bader charges", "method": {"name": "r²SCAN, with Bader's analysis of the density", "program": "our DFT code", "known_error": "In our tests on over 100 crystals, our DFT code's and VASP's mean charges of an element differed by 0.01 e in the median, and by about 0.3 e at most, in perchlorates, where our DFT code's match a calculation with all the electrons."}, "notes": ["A Bader charge is not an oxidation state: in a salt it's usually smaller, and in an alloy it also counts how the atoms share the space.", "Our own script averages the atoms' charges, and gives any maximum of the density on a bond between two like atoms of a non-metal or metalloid to those atoms.", "The remaining notes are on the crystal's structure and ground state.", "The gap in r²SCAN is typically 20 to 30% too narrow, by our tests."], "values": {"mean_charges_e": {"Ba": 1.55, "Ca": 1.51, "O": -1.48, "Cl": -0.83}, "mean_basin_volumes_Å3": {"Ba": 25.4, "Ca": 11.3, "O": 15.9, "Cl": 32.3}}, "structure": {"cell": {"a": 4.499, "c": 15.643}, "sites": [["Ba", "4e", 0, 0, 0.3905], ["Ca", "2a", 0, 0, 0], ["O", "4c", 0, 0.5, 0], ["Cl", "4e", 0, 0, 0.1815]], "relaxed_in": "r²SCAN", "starting_structure": "a calculated one from the Alexandria database"}, "ground_state": {"method": "r²SCAN", "program": "our DFT code", "energy_above_hull_meV_per_atom": 29, "magnetic_order": "none"}, "run_times": {"this_property": ["Our DFT code, r²SCAN single point with Bader charges (7 atoms, 243 k-points): 11 s on 4 vCPUs (Intel Xeon)."]}}